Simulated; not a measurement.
{"formula": "NbCoAu", "space_group": "I4mm", "property": "magnetic ground state among collinear orders", "method": {"name": "r²SCAN", "program": "dft", "known_error": "On metals of V to Ni other than oxides and halides in our tests, it told rightly whether a magnet has a net moment or is an antiferromagnet in 82 of 96, made strong magnets' net moments 14% too large on average, and gave moments to 13 of 22 that have no magnetic order. Its competing phases and elements may have used any of our builds. Put on one zero, their energies agreed within 0.13 meV per atom in nine of ten, but about one magnetic run in fifty ended in another state."}, "notes": ["The moments are spins alone, and a site's is that within a sphere whose radius is about 0.4 of its atom's shortest bond.", "The values with spin–orbit coupling rest on a further run, with no atom moved and the spins started along c. All the others leave it out.", "r²SCAN puts the magnetic metals Cr, Fe and Co too low in energy beside many of their compounds, so one that has been made can seem unstable, most of all where that element is among its competing phases.", "Plain r²SCAN's moments in the antiferromagnetic metals that we tested were about right where the measured ones are large, but 1 to 2 μB too high where those are about 2 μB or less. Plain r²SCAN also gives moments, small or large, to many metals that have no magnetic order."], "caution": "Some of these results are doubtful; see the notes after them.", "values": {"magnetic_order": "antiferromagnetic", "kind_of_order_is_decided_in_this_method": true, "net_moment_μB_per_formula_unit": 0.0, "site_moments_μB": {"Nb": [0.04, -0.04], "Co": [1.37, -1.37]}, "with_spin_orbit": {"sizes_of_spin_moments_μB": {"Co": 1.37}}, "without_it_on_the_same_k_points": {"sizes_of_spin_moments_μB": {"Co": 1.37}}, "list_of_orders": [{"order": "spins opposed in all of the Co–Co pairs at 3.27 Å, none at 4.63 Å and half at 4.87 Å", "energy_meV_per_magnetic_atom": -41}, {"order": "the ground state's order (spins opposed in half of the Co–Co pairs at 3.27 Å, all at 4.63 Å and half at 4.87 Å)", "energy_meV_per_magnetic_atom": -40}, {"order": "spins opposed in half of the Co–Co pairs at 3.27 Å, half at 4.63 Å and 3/4 at 4.87 Å", "energy_meV_per_magnetic_atom": -26}, {"order": "spins opposed in half of the Co–Co pairs at 3.27 Å, half at 4.63 Å and 1/4 at 4.87 Å", "energy_meV_per_magnetic_atom": -14.7}, {"order": "parallel spins", "energy_meV_per_magnetic_atom": 0}]}, "structure": {"cell": {"a": 3.268, "c": 8.613}, "sites": [["Nb", "2a", 0, 0, 0], ["Co", "2a", 0, 0, 0.3562], ["Au", "2a", 0, 0, 0.6837]], "relaxed_in": "r²SCAN", "starting_structure": "a calculated one from the Alexandria database"}, "ground_state": {"method": "r²SCAN", "program": "dft", "energy_above_hull_meV_per_atom": 62}, "notes_on_the_results": {"notes": ["By their coarse meshes of k-points, the list's energies can be several meV off.", "Spins are opposed in half of the Co–Co pairs at 3.27 Å and in all at 4.62 Å. The spins form alternating (101) layers, 3.1 Å apart.", "This is the lowest state found from seven collinear starts. The list's distances and energies, per Co, are from rougher runs with fewer k-points, on the structure relaxed from parallel spins. With the two compared states relaxed and with the full k-points, this state lies 44 meV per Co below parallel spins. The order that is lowest in the list ends 2.0 meV per Co above this one. The list leaves out further states, from +7.6 up.", "In its magnetic order, a distortion strains the crystal by up to 1.6%, which is averaged out in the structure that is given."]}}